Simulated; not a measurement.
{"formula": "C3H4N4", "space_group": "P2_1/c", "property": "effective masses", "method": {"name": "r²SCAN+rVV10 without spin–orbit coupling or phonons, as the bare bands' conductivity masses, averaged over each edge's carriers at 300 K", "program": "The DFT code and BoltzTraP2 26.3.1", "known_error": "We have no test on crystals of molecules or on bands as narrow as its electrons', whose masses depend strongly on the functional, and whose real carriers often hop as small polarons."}, "notes": ["A carrier's mass is the harmonic mean over directions.", "The distance to the next band is the least at one k-point, among the states within 0.1 eV of the edge.", "Coordinates of k are in the reciprocal axes of the conventional cell.", "The remaining notes are on the crystal's structure and ground state.", "In a crystal of molecules, the gap in r²SCAN+rVV10 was typically 35 to 45% narrower than by G₀W₀ in our tests."], "structure": {"cell": {"a": 5.036, "b": 13.555, "c": 7.064, "beta": 123.6}, "sites": [["C", "4e", -0.0239, 0.1817, 0.1809], ["C", "4e", 0.1492, 0.0989, 0.9914], ["C", "4e", 0.2607, 0.1566, 0.3848], ["H", "4e", 0.1154, 0.5788, 0.8509], ["H", "4e", 0.2012, 0.7265, 0.3175], ["H", "4e", 0.2679, 0.0214, 0.8017], ["H", "4e", 0.3154, 0.1773, 0.551], ["N", "4e", 0.0829, 0.6539, 0.5173], ["N", "4e", 0.1033, 0.0675, 0.7971], ["N", "4e", 0.4302, 0.0748, 0.1864], ["N", "4e", 0.4809, 0.1049, 0.381]], "relaxed_in": "r²SCAN+rVV10", "starting_structure": "a measured one from the Crystallography Open Database"}, "values": {"electron_mass_mₑ": 4.8, "electron_masses_by_direction_mₑ": {"at 5° from [10−1]": 3.0, "along b": 5.0, "at 17° from [101]": 9.8}, "electron_density_of_states_mass_mₑ": 4.8, "effective_density_of_conduction_states_at_300_K_per_cm3": 2.7e+20, "conduction_bottom_at": "zone-boundary point k = (0.5, 0, 0)", "distance_to_the_next_conduction_band_eV": 0.0, "hole_mass_mₑ": 2.5, "hole_masses_by_direction_mₑ": {"at 2° from the normal to the ab plane": 1.5, "along b": 3.5, "at 2° from a": 4.4}, "hole_density_of_states_mass_mₑ": 2.6, "effective_density_of_valence_states_at_300_K_per_cm3": 1.1e+20, "valence_top_at": "zone-boundary point k = (0.5, 0, 0)", "distance_to_the_next_valence_band_eV": 0.0}, "ground_state": {"method": "r²SCAN+rVV10", "program": "dft", "energy_above_hull_meV_per_atom": 246, "magnetic_order": "none"}, "notes_on_the_results": {"notes": ["The remaining notes are on the crystal's structure and ground state.", "Its volume ends 9% smaller than in the measured structure from which it began. The calculation leaves out thermal and zero-point expansion."]}, "run_times": {"this_property": ["r²SCAN+rVV10 single point with band energies, 5 runs (44 atoms, 24 k-points): from 10 s (bands at 47 k-points) to 39 s (bands at 320 k-points) on 16 vCPUs (Intel Xeon), summing to 2.2 min.", "BoltzTraP2, band interpolation and Boltzmann transport (44 atoms, 11 bands, 539 irreducible k-points): 4 s on 4 vCPUs (AMD EPYC).", "Together these used 36 vCPU-minutes."]}}